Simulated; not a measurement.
{"formula": "BaSe", "space_group": "Fm-3m", "property": "the optical frequencies, with the atoms that move in each", "method": {"name": "lattice dynamics at Γ, starting from the crystal as relaxed in LAK", "program": "VASP 6.6.1", "run_in": "LAK", "as_run": ["VASP calculated the vibrations at Γ from displacements in LAK, for the relaxed crystal."], "in_general": "The harmonic frequencies at the zone centre of the primitive cell are calculated in the ground state's own method and magnetic order, for a metal or an insulator. They leave out the longitudinal shift, anharmonicity and the rest of the zone, so they can't show that a crystal is stable. Against 15 or more crystals' measurements, r²SCAN's and HSE06's highest frequency was typically 2 or 3% off, more if soft. Our DFT code gives the force constants, or VASP the forces on displaced atoms, from which our own scripts take them. The scripts impose the crystal's symmetry and the acoustic sum rule, and find the modes."}, "notes": ["VASP calculated the vibrations at Γ from displacements in LAK, for the relaxed crystal."], "structure": {"cell": {"a": 6.714}, "sites": [["Ba", "4a", 0, 0, 0], ["Se", "4b", 0.5, 0.5, 0.5]], "relaxed_in": "LAK", "starting_structure": "a measured one from the Crystallography Open Database"}, "values": {"lowest_optical_vibration_at_Γ_in_cm⁻¹": 106, "highest_vibration_at_Γ_without_the_longitudinal_shift_in_cm⁻¹": 106}, "notes_on_the_results": {"notes": ["Optical vibrations at Γ in cm⁻¹: 106 (×3). Its kinetic energy is 63% Se and 37% Ba. In a polar crystal these are the transverse frequencies.", "Each element's frequency in cm⁻¹, if one of its atoms moved in every primitive cell, all in step, with the other atoms held, as a root mean square over sites and directions: Ba 64 and Se 84. The root mean square of all the frequencies at Γ, with the three acoustic ones as zero, is 75 cm⁻¹."]}, "run_times": {"this_calculation": ["VASP, LAK forces in one displaced cell for Γ phonons, 2 runs (2 atoms, 6×6×6 k-mesh): 26 to 27 s each on 16 vCPUs (Intel Xeon)."]}}